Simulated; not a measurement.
{"material": "amorphous Hf₀.₉P₀.₁O₂.₀₅ on monolayer MoS₂", "family": "amorphous insulators on monolayer channels", "design": {"channel": "MoS2", "host": "Hf", "guest": "P", "share": 0.1, "nitrogen": 0}, "what": "band alignment of amorphous Hf₀.₉P₀.₁O₂.₀₅ and monolayer MoS₂, as the mean of 16 stacks", "method": "A stack is periodic, with one perfect trigonal prismatic sheet of 12 formula units between the two faces of a film of the insulator. The film was melted and quenched alone by the learned potential PET-MAD, with every mass set to 25 u, and four hydrogens on each face, which extra anions balance (two H₂O in an oxide). Restraints kept it within 21 Å, the anions apart, and each hydrogen on an anion near its face. That potential, with D3's dispersion, laid the sheet on the film and set the stack's height. Then r²SCAN+rVV10 relaxed its atoms for up to about eight steps at Γ, and r²SCAN at one other k-point lined up the sheet and the film's middle by the potentials at their atoms. The insulator's edges are medians over 6 cells of the glass alone, which PET-MAD quenched and r²SCAN relaxed. They are from PBE0 with 1/ε∞ of exact exchange, in one snapshot of PET-MAD's zero-point and 300 K vibrations. The sheet is cut from the 2H crystal, as r²SCAN+rVV10 relaxes that. Its edges are the free sheet's in HSE06, each moved as spin–orbit coupling moves r²SCAN's. The code is our DFT code, but for the crystal, the spin–orbit shifts and the glass's ε∞, which are VASP's. The optical permittivity is from r²SCAN in VASP.", "check_against_measurements": {"summary": "This method failed its check, against 20 barriers for holes by photoemission on MoS₂ and WS₂ of one or more layers. A change of insulator was 1.31 eV off (root mean square), where 0.5 was allowed and predicting no change gives 1.28. The values were 1.0 eV off, and the worst, one each of TiO₂ and ZnO, 2.5 eV. Three changes of channel on silica were 0.95 eV off, against 0.57. Six conduction edges by internal photoemission were from 0.4 eV too low to 1.4 eV too high. These figures are from before hydrogen was tethered to the anions in the melt. The channel's gap, which the barrier for electrons subtracts, is unchecked, as are the density, the permittivity and the bonds.", "properties": {}}, "caveats": ["The barriers rest on the dipoles of the film's faces, which the potential and the assumed amount of hydrogen set, and the standard errors leave that out. The potential feels no long-range field, and nothing keeps a film unpolarised. So a stack's barriers are for the film's middle, between faces whose own can differ by 2 eV. An insulator that is grown on a sheet may meet it quite differently, and its screening of the sheet's gap isn't included.", "A stack has a gap if r²SCAN gives it over 0.3 eV at its one k-point. The others are averaged in, and the mean is unsound if they are the majority.", "By our own rule, a cell is partly crystallised if its cations' strongest Bragg peak is over half a perfect crystal's. Glassy ones have 0.15 to 0.4 of it, and some lie between.", "The hybrid's gaps of these glasses can miss those of real films by about 2 eV either way. Silica's is 9.9 eV against a measured 8.9 (Afanas'ev and Stesmans, 2000).", "The quick quench leaves defects in some films, such as molecules of water, or silicon with under four anions."], "against_photoemission": "This very pair wasn't compared. In the check's HfO₂ on multilayer MoS₂, the barrier for holes is 0.19 eV above the median of 2 series of measurements (whose values span 0.2 eV). This design may miss by another amount.", "percent_of_stacks_with_a_gap": 100.0, "channel_gap_ev": 2.088, "values": {"electron_barrier_ev": 2.424, "hole_barrier_ev": 1.885, "insulator_gap_ev": 6.398, "density_g_cm3": 7.89, "optical_permittivity": 3.759}, "standard_errors_of_sampling": {"electron_barrier_ev": 0.084, "hole_barrier_ev": 0.076, "insulator_gap_ev": 0.081, "density_g_cm3": 0.08, "optical_permittivity": 0.035}, "standard_deviation_between_stacks_ev": 0.249, "with_the_glass_edges_from": {"r2scan": {"electron_barrier_ev": 1.733, "hole_barrier_ev": 0.85}, "hse06": {"electron_barrier_ev": 2.123, "hole_barrier_ev": 1.554}, "dielectric_dependent_pbe0_at_rest": {"electron_barrier_ev": 2.555, "hole_barrier_ev": 2.053}}, "partly_crystallised_but_counted_with_the_rest": {"stacks": "0 of 16", "cells_of_the_glass": "0 of 6"}, "estimate_for_four_sheets": {"how": "No such stack was calculated. Four free sheets' edges are placed by the potentials at their outermost sheet's atoms, in the monolayer's line-up. They are from a 6×6 k-mesh, which can widen the gap by about 0.1 eV.", "electron_barrier_ev": 2.432, "hole_barrier_ev": 2.425, "channel_gap_ev": 1.541}, "definitions": "The barrier for holes is the channel's valence edge less the insulator's, and that for electrons is the insulator's conduction edge less the channel's. By our own rule, the glass's valence edge passes over one filled level for every 20 anions, which in oxides usually puts it 0.2 to 0.7 eV under the highest, and with nitrogen can put it further. Its conduction edge passes over up to as many empty levels that are spread over fewer than ten atoms.", "run_times": ["r²SCAN and HSE06 on the channel in our DFT code, 2 runs (3 to 12 atoms): 8 to 30 s each on 16 vCPUs (AMD EPYC, Intel Xeon).", "melt, quench and vibrations of the glass with PET-MAD, 6 runs (110 atoms): 2,249 to 2,726 s each on 4 vCPUs (AMD EPYC).", "r²SCAN relaxation of the glass in our DFT code, 6 runs (110 atoms): 255 to 842 s each on 16 vCPUs (AMD EPYC).", "levels of the glass in our DFT code, once with HSE06 and twice with dielectric-dependent PBE0, 6 runs (110 atoms): 584 to 987 s each on 16 vCPUs (AMD EPYC, Intel Xeon).", "melt and quench of the film with PET-MAD, 16 runs (125 atoms): 1,835 to 2,173 s each on 4 vCPUs (AMD EPYC).", "relaxation of the sheet on the film with PET-MAD and D3, 16 runs (161 atoms): 470 to 1,150 s each on 4 vCPUs (AMD EPYC).", "r²SCAN+rVV10 relaxation of the stack in our DFT code, 16 runs (161 atoms): 101 to 200 s each on 16 vCPUs (AMD EPYC, Intel Xeon)."]}